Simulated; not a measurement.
{"formula": "Li2CdGeS4", "space_group": "Pmn2_1", "property": "refractive index and optical absorption", "method": {"name": "r²SCAN by independent particles, moved to HSE06's gap, without excitons, local fields, phonons or spin–orbit coupling", "program": "dft", "known_error": "In our tests on 54 crystals with direct gaps over 1.2 eV, it missed the refractive index measured below the gap by 3% on average, while Abbe numbers were about a quarter too high, and absorption near the edge was often only half the measured."}, "notes": ["The onsets share the error of HSE06's gap. In our tests on 150 semiconductors to which it gave 1 to 4 eV, HSE06 missed the measured gap by 0.3 eV on average, and was up to about 1 eV too narrow in ionic ones.", "The remaining notes are on the crystal's structure and ground state.", "The gap in r²SCAN is typically 20 to 30% too narrow, by our tests."], "values": {"refractive_index_at_long_wavelengths": 2.16, "electronic_permittivity": 4.66, "refractive_index_at_589_nm": 2.24, "refractive_index_at_589_nm_by_polarisation": {"along a": 2.26, "along b": 2.23, "along c": 2.25}, "birefringence_at_long_wavelengths": 0.021, "birefringence_at_589_nm": 0.03, "abbe_number": 18, "onset_of_direct_absorption_at_1_per_μm_eV": 3.55, "onset_above_band_gap_eV": 0.09, "onset_of_direct_absorption_at_10_per_μm_eV": 4.2, "direct_absorption_at_589_nm_per_μm": 0, "efficiency_of_an_ideal_solar_cell_0.5_μm_thick_by_direct_absorption_percent": 1.1}, "structure": {"cell": {"a": 7.775, "b": 6.856, "c": 6.403}, "sites": [["Li", "4b", 0.2462, 0.1703, 0], ["Cd", "2a", 0, 0.3513, 0.4987], ["Ge", "2a", 0, 0.6738, 1.001], ["S", "2a", 0, 0.365, 0.8981], ["S", "2a", 0, 0.6926, 0.3473], ["S", "4b", 0.2289, 0.8319, 0.8797]], "relaxed_in": "r²SCAN", "starting_structure": "a measured one from the Crystallography Open Database"}, "measured": ["The measured optical gap is 3.1 eV, at an unstated temperature, by diffuse reflectance, taken here to be of the form with space group Pmn2_1 (Lekse et al., Inorganic Chemistry, 2009).", "A measured optical gap includes the effect of vibrations, which usually narrow it, by as much as 1 eV in the widest gaps. The exciton's binding lowers it too, and only some calculations include that. It can lie above a calculated one where the gap is indirect or forbidden, or where it is read from a Tauc plot, which depends on the kind of transition that is assumed."], "ground_state": {"method": "r²SCAN", "program": "dft", "energy_above_hull_meV_per_atom": 0, "magnetic_order": "none"}, "notes_on_the_results": {"notes": ["Every transition is moved up by 0.63 eV, which makes the least direct gap 3.46 eV, as in HSE06. That is also its band gap.", "The transition across r²SCAN's least direct gap, at Γ, is allowed: its Kane energy 2|p|²/m is 1.96 eV, as a mean over polarisations (5.9 along a, 0.00 along b and 0.00 along c). Another strong transition lies only 0.12 eV higher, and isn't counted.", "Some polarisation reaches 1 per μm at 3.48 eV, and at 3.62 eV all of them do, a spread of 0.14 eV. By axis, it is first reached at 3.48 eV along a, 3.62 eV along b and 3.58 eV along c.", "Up to 10 eV, the mean ε₂, smoothed, has peaks of 5.2 at 5.7 eV and 7.8 at 7.0 eV."]}, "run_times": {"this_property": ["HSE06 single point with band energies (16 atoms, 36 k-points, bands at 8 k-points): 28 s on 16 vCPUs (AMD EPYC).", "r²SCAN single point with independent-particle optics, 2 runs (16 atoms, 48 k-points): 34 s (1 k-point for the optics, 30 empty bands) and 9.1 min (65 empty bands) on 4 vCPUs (Intel Xeon).", "Together these used 46 vCPU-minutes."]}}